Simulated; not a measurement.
{"material": "amorphous Nd₀.₆Ta₀.₄O₁.₁₆N₀.₅ on GaN", "family": "amorphous insulators on GaN and silicon carbide", "design": {"channel": "GaN", "host": "Nd", "guest": "Ta", "share": 0.4, "nitrogen": 0.3}, "what": "one periodic stack of amorphous Nd₀.₆Ta₀.₄O₁.₁₆N₀.₅ and GaN(0001), with two interfaces", "formula": "Ga120Nd24Ta16H18N142O52", "method": "Quenched from the melt with the learned potential PET-MAD, and partly relaxed in r²SCAN (our DFT code) with the channel's inner planes held. The barriers use this stack's line-up, HSE06 edges for the channel, and dielectric-dependent PBE0 edges for the vibrating glass. The channel is two mirrored halves, whose backs are capped with hydrogen and face each other across a gap.", "check_against_measurements": {"summary": "Barriers for holes were compared with 18 photoemission values from three groups, mostly of simple oxides on GaN. A change of insulator within one group's values was 0.63 eV off, against 1.03 eV for predicting no change, but among the metal oxides alone it was hardly better than predicting no change. Barriers for electrons failed the same check (1.6 eV off, no better than no change), and oxynitrides, the interface's own dipole and the other properties are unchecked.", "properties": {"barrier for holes": {"bar": "missed, with an error in a change of 0.63 eV, where 0.5 was allowed and predicting no change gives 1.03", "least_change_taken_as_resolved": "0.65 eV"}}, "failed": {"barrier for electrons": "an error in a change of 1.63 eV, against a bar of 0.50 and 1.60 for predicting no change"}}, "known_limit": "Against 12 measured cases on GaN and SiC, ten of this method's conduction edges were within about 0.8 eV, as often high as low. MgO's was about 3 eV too low, and that of an oxide of Al and Ti 1.5 eV too high. So a change in the barrier for electrons between insulators was no better than predicting none. Where our DFT code holds a lanthanide's 4f shell in the core, it uses pslibrary's PAW files with an added f projector. That projector was set by agreement with VASP, so a repeat in VASP isn't wholly independent.", "caveats": ["The learned potential treated Nd as La. DFT has Nd with its 4f shell in the core, so the edges leave out any 4f levels.", "By our own rule, a cell is partly crystallised if its cations' strongest Bragg peak is over half a perfect crystal's. Glassy ones have 0.15 to 0.4 of it, and some lie between.", "The hybrid's gaps of these glasses can miss those of real films by about 2 eV either way. Silica's is 9.9 eV against a measured 8.9 (Afanas'ev and Stesmans, 2000), and MgO's barriers on GaN are 2.3 eV for holes and 0.1 for electrons, against a measured 1.2 and 2.8 (Supardan and colleagues, 2019)."], "quench_ps": 13.8, "partly_crystallised": false, "strongest_bragg_peak_of_the_cations": 0.29, "barriers_ev": {"electrons": 1.06, "holes": -0.024}, "r2scan_gap_at_one_k_point_ev": 1.946, "largest_force_left_ev_angstrom": 0.258, "structure_from_learned_potential": {"lattice_angstrom": [[9.567, 5.524, 0.0], [-9.567, 5.524, 0.0], [0.0, 0.0, 47.825]], "sites_fractional": [["Ga", 0.0109, 0.5038, 0.5896], ["Ga", 0.1717, 0.839, 0.5886], ["Ga", 0.9991, 0.0007, 0.5842], ["Ga", 0.1714, 0.3346, 0.5785], ["Ga", 0.3386, 0.6731, 0.5888], ["Ga", 0.3347, 0.1667, 0.5863], ["Ga", 0.5064, 0.4919, 0.5869], ["Ga", 0.6653, 0.8321, 0.5875], ["Ga", 0.5034, 0.0084, 0.5866], ["Ga", 0.6801, 0.34, 0.5877], ["Ga", 0.8364, 0.669, 0.5778], ["Ga", 0.8384, 0.1642, 0.5907], ["N", 0.171, 0.6704, 0.5747], ["N", 0.3329, 0.0008, 0.5724], ["N", 0.1673, 0.1665, 0.5714], ["N", 0.3409, 0.5037, 0.5743], ["N", 0.5022, 0.8376, 0.5737], ["N", 0.5071, 0.3286, 0.5728], ["N", 0.6665, 0.6648, 0.5726], ["N", 0.8311, 0.9988, 0.5733], ["N", 0.6784, 0.1723, 0.5745], ["N", 0.8454, 0.5051, 0.5733], ["N", 0.0049, 0.8352, 0.5722], ["N", 0.0025, 0.3347, 0.5743], ["Ga", 0.1672, 0.6675, 0.5334], ["Ga", 0.3333, 0.9997, 0.5323], ["Ga", 0.1673, 0.1653, 0.5307], ["Ga", 0.3364, 0.5032, 0.532], ["Ga", 0.5001, 0.8344, 0.5329], ["Ga", 0.501, 0.332, 0.5324], ["Ga", 0.6647, 0.667, 0.5314], ["Ga", 0.832, 0.0003, 0.5327], ["Ga", 0.6683, 0.167, 0.5333], ["Ga", 0.8345, 0.498, 0.5316], ["Ga", 0.0033, 0.8353, 0.5311], ["Ga", 0.9973, 0.3329, 0.5323], ["N", 0.0, 0.5, 0.519], ["N", 0.1667, 0.8333, 0.519], ["N", 0.0, 0.0, 0.519], ["N", 0.1667, 0.3333, 0.519], ["N", 0.3333, 0.6667, 0.519], ["N", 0.3333, 0.1667, 0.519], ["N", 0.5, 0.5, 0.519], ["N", 0.6667, 0.8333, 0.519], ["N", 0.5, 0.0, 0.519], ["N", 0.6667, 0.3333, 0.519], ["N", 0.8333, 0.6667, 0.519], ["N", 0.8333, 0.1667, 0.519], ["Ga", 0.0, 0.5, 0.4781], ["Ga", 0.1667, 0.8333, 0.4781], ["Ga", 0.0, 0.0, 0.4781], ["Ga", 0.1667, 0.3333, 0.4781], ["Ga", 0.3333, 0.6667, 0.4781], ["Ga", 0.3333, 0.1667, 0.4781], ["Ga", 0.5, 0.5, 0.4781], ["Ga", 0.6667, 0.8333, 0.4781], ["Ga", 0.5, 0.0, 0.4781], ["Ga", 0.6667, 0.3333, 0.4781], ["Ga", 0.8333, 0.6667, 0.4781], ["Ga", 0.8333, 0.1667, 0.4781], ["N", 0.1667, 0.6667, 0.4647], ["N", 0.3333, 1.0, 0.4647], ["N", 0.1667, 0.1667, 0.4647], ["N", 0.3333, 0.5, 0.4647], ["N", 0.5, 0.8333, 0.4647], ["N", 0.5, 0.3333, 0.4647], ["N", 0.6667, 0.6667, 0.4647], ["N", 0.8333, 1.0, 0.4647], ["N", 0.6667, 0.1667, 0.4647], ["N", 0.8333, 0.5, 0.4647], ["N", 0.0, 0.8333, 0.4647], ["N", 1.0, 0.3333, 0.4647], ["Ga", 0.1667, 0.6667, 0.4238], ["Ga", 0.3333, 1.0, 0.4238], ["Ga", 0.1667, 0.1667, 0.4238], ["Ga", 0.3333, 0.5, 0.4238], ["Ga", 0.5, 0.8333, 0.4238], ["Ga", 0.5, 0.3333, 0.4238], ["Ga", 0.6667, 0.6667, 0.4238], ["Ga", 0.8333, 1.0, 0.4238], ["Ga", 0.6667, 0.1667, 0.4238], ["Ga", 0.8333, 0.5, 0.4238], ["Ga", 0.0, 0.8333, 0.4238], ["Ga", 1.0, 0.3333, 0.4238], ["N", 0.0, 0.5, 0.4104], ["N", 0.1667, 0.8333, 0.4104], ["N", 0.0, 0.0, 0.4104], ["N", 0.1667, 0.3333, 0.4104], ["N", 0.3333, 0.6667, 0.4104], ["N", 0.3333, 0.1667, 0.4104], ["N", 0.5, 0.5, 0.4104], ["N", 0.6667, 0.8333, 0.4104], ["N", 0.5, 0.0, 0.4104], ["N", 0.6667, 0.3333, 0.4104], ["N", 0.8333, 0.6667, 0.4104], ["N", 0.8333, 0.1667, 0.4104], ["Ga", 0.0, 0.5, 0.3694], ["Ga", 0.1667, 0.8333, 0.3694], ["Ga", 0.0, 0.0, 0.3694], ["Ga", 0.1667, 0.3333, 0.3694], ["Ga", 0.3333, 0.6667, 0.3694], ["Ga", 0.3333, 0.1667, 0.3694], ["Ga", 0.5, 0.5, 0.3694], ["Ga", 0.6667, 0.8333, 0.3694], ["Ga", 0.5, 0.0, 0.3694], ["Ga", 0.6667, 0.3333, 0.3694], ["Ga", 0.8333, 0.6667, 0.3694], ["Ga", 0.8333, 0.1667, 0.3694], ["N", 0.1667, 0.6667, 0.3561], ["N", 0.3333, 1.0, 0.3561], ["N", 0.1667, 0.1667, 0.3561], ["N", 0.3333, 0.5, 0.3561], ["N", 0.5, 0.8333, 0.3561], ["N", 0.5, 0.3333, 0.3561], ["N", 0.6667, 0.6667, 0.3561], ["N", 0.8333, 1.0, 0.3561], ["N", 0.6667, 0.1667, 0.3561], ["N", 0.8333, 0.5, 0.3561], ["N", 0.0, 0.8333, 0.3561], ["N", 1.0, 0.3333, 0.3561], ["H", 0.3333, 1.0, 0.3347], ["H", 0.1667, 0.1667, 0.3347], ["H", 0.3333, 0.5, 0.3347], ["H", 0.5, 0.8333, 0.3347], ["H", 0.6667, 0.6667, 0.3347], ["H", 0.6667, 0.1667, 0.3347], ["H", 0.8333, 0.5, 0.3347], ["H", 0.0, 0.8333, 0.3347], ["H", 1.0, 0.3333, 0.3347], ["Ga", 0.9985, 0.5015, 0.0016], ["Ga", 0.1633, 0.8318, 0.0013], ["Ga", 0.0004, 0.0002, 0.0017], ["Ga", 0.1652, 0.3341, 0.0017], ["Ga", 0.3324, 0.6659, 0.0007], ["Ga", 0.3352, 0.1677, 0.0002], ["Ga", 0.5001, 0.502, 0.9996], ["Ga", 0.667, 0.8305, 0.9993], ["Ga", 0.4976, 0.9958, 0.0018], ["Ga", 0.6714, 0.329, 0.001], ["Ga", 0.8292, 0.6661, 0.998], ["Ga", 0.8294, 0.1575, 0.9993], ["N", 0.1671, 0.6677, 0.0136], ["N", 0.331, 0.9993, 0.0135], ["N", 0.1688, 0.1686, 0.0134], ["N", 0.3323, 0.4998, 0.0139], ["N", 0.4999, 0.8299, 0.0138], ["N", 0.5024, 0.3339, 0.0121], ["N", 0.665, 0.6652, 0.0133], ["N", 0.8324, 0.9946, 0.0139], ["N", 0.6656, 0.1595, 0.0142], ["N", 0.8328, 0.5022, 0.0141], ["N", 0.9966, 0.8306, 0.0133], ["N", 0.9955, 0.3308, 0.0129], ["Ga", 0.1671, 0.6669, 0.0547], ["Ga", 0.3332, 0.0, 0.0546], ["Ga", 0.1672, 0.167, 0.0546], ["Ga", 0.3338, 0.5004, 0.0546], ["Ga", 0.5006, 0.8327, 0.0545], ["Ga", 0.5007, 0.3339, 0.0539], ["Ga", 0.667, 0.6668, 0.054], ["Ga", 0.8327, 0.9991, 0.0545], ["Ga", 0.6671, 0.1658, 0.0547], ["Ga", 0.8333, 0.501, 0.0545], ["Ga", 0.9987, 0.832, 0.0543], ["Ga", 0.9988, 0.3326, 0.0542], ["N", 0.0, 0.5, 0.0677], ["N", 0.1667, 0.8333, 0.0677], ["N", 0.0, 0.0, 0.0677], ["N", 0.1667, 0.3333, 0.0677], ["N", 0.3333, 0.6667, 0.0677], ["N", 0.3333, 0.1667, 0.0677], ["N", 0.5, 0.5, 0.0677], ["N", 0.6667, 0.8333, 0.0677], ["N", 0.5, 0.0, 0.0677], ["N", 0.6667, 0.3333, 0.0677], ["N", 0.8333, 0.6667, 0.0677], ["N", 0.8333, 0.1667, 0.0677], ["Ga", 0.0, 0.5, 0.1086], ["Ga", 0.1667, 0.8333, 0.1086], ["Ga", 0.0, 0.0, 0.1086], ["Ga", 0.1667, 0.3333, 0.1086], ["Ga", 0.3333, 0.6667, 0.1086], ["Ga", 0.3333, 0.1667, 0.1086], ["Ga", 0.5, 0.5, 0.1086], ["Ga", 0.6667, 0.8333, 0.1086], ["Ga", 0.5, 0.0, 0.1086], ["Ga", 0.6667, 0.3333, 0.1086], ["Ga", 0.8333, 0.6667, 0.1086], ["Ga", 0.8333, 0.1667, 0.1086], ["N", 0.1667, 0.6667, 0.122], ["N", 0.3333, 1.0, 0.122], ["N", 0.1667, 0.1667, 0.122], ["N", 0.3333, 0.5, 0.122], ["N", 0.5, 0.8333, 0.122], ["N", 0.5, 0.3333, 0.122], ["N", 0.6667, 0.6667, 0.122], ["N", 0.8333, 1.0, 0.122], ["N", 0.6667, 0.1667, 0.122], ["N", 0.8333, 0.5, 0.122], ["N", 0.0, 0.8333, 0.122], ["N", 1.0, 0.3333, 0.122], ["Ga", 0.1667, 0.6667, 0.1629], ["Ga", 0.3333, 1.0, 0.1629], ["Ga", 0.1667, 0.1667, 0.1629], ["Ga", 0.3333, 0.5, 0.1629], ["Ga", 0.5, 0.8333, 0.1629], ["Ga", 0.5, 0.3333, 0.1629], ["Ga", 0.6667, 0.6667, 0.1629], ["Ga", 0.8333, 1.0, 0.1629], ["Ga", 0.6667, 0.1667, 0.1629], ["Ga", 0.8333, 0.5, 0.1629], ["Ga", 0.0, 0.8333, 0.1629], ["Ga", 1.0, 0.3333, 0.1629], ["N", 0.0, 0.5, 0.1763], ["N", 0.1667, 0.8333, 0.1763], ["N", 0.0, 0.0, 0.1763], ["N", 0.1667, 0.3333, 0.1763], ["N", 0.3333, 0.6667, 0.1763], ["N", 0.3333, 0.1667, 0.1763], ["N", 0.5, 0.5, 0.1763], ["N", 0.6667, 0.8333, 0.1763], ["N", 0.5, 0.0, 0.1763], ["N", 0.6667, 0.3333, 0.1763], ["N", 0.8333, 0.6667, 0.1763], ["N", 0.8333, 0.1667, 0.1763], ["Ga", 0.0, 0.5, 0.2172], ["Ga", 0.1667, 0.8333, 0.2172], ["Ga", 0.0, 0.0, 0.2172], ["Ga", 0.1667, 0.3333, 0.2172], ["Ga", 0.3333, 0.6667, 0.2172], ["Ga", 0.3333, 0.1667, 0.2172], ["Ga", 0.5, 0.5, 0.2172], ["Ga", 0.6667, 0.8333, 0.2172], ["Ga", 0.5, 0.0, 0.2172], ["Ga", 0.6667, 0.3333, 0.2172], ["Ga", 0.8333, 0.6667, 0.2172], ["Ga", 0.8333, 0.1667, 0.2172], ["N", 0.1667, 0.6667, 0.2306], ["N", 0.3333, 1.0, 0.2306], ["N", 0.1667, 0.1667, 0.2306], ["N", 0.3333, 0.5, 0.2306], ["N", 0.5, 0.8333, 0.2306], ["N", 0.5, 0.3333, 0.2306], ["N", 0.6667, 0.6667, 0.2306], ["N", 0.8333, 1.0, 0.2306], ["N", 0.6667, 0.1667, 0.2306], ["N", 0.8333, 0.5, 0.2306], ["N", 0.0, 0.8333, 0.2306], ["N", 1.0, 0.3333, 0.2306], ["H", 0.3333, 1.0, 0.2519], ["H", 0.1667, 0.1667, 0.2519], ["H", 0.3333, 0.5, 0.2519], ["H", 0.5, 0.8333, 0.2519], ["H", 0.6667, 0.6667, 0.2519], ["H", 0.6667, 0.1667, 0.2519], ["H", 0.8333, 0.5, 0.2519], ["H", 0.0, 0.8333, 0.2519], ["H", 1.0, 0.3333, 0.2519], ["O", 0.8514, 0.1299, 0.962], ["N", 0.4915, 0.9637, 0.8626], ["Ta", 0.7017, 0.091, 0.8758], ["Nd", 0.3581, 0.8662, 0.6543], ["O", 0.5625, 0.0738, 0.6771], ["N", 0.1348, 0.8551, 0.7688], ["Ta", 0.8586, 0.0794, 0.8088], ["Ta", 0.2887, 0.0451, 0.7621], ["Nd", 0.1555, 0.0964, 0.8264], ["Nd", 0.0395, 0.3253, 0.6578], ["Nd", 0.8627, 0.977, 0.9247], ["O", 0.2346, 0.9368, 0.8391], ["Ta", 0.9319, 0.7911, 0.7743], ["O", 0.5336, 0.411, 0.6861], ["O", 0.4453, 0.6734, 0.916], ["N", 0.6579, 0.8302, 0.9589], ["N", 0.7087, 0.3158, 0.9631], ["N", 0.6669, 0.4291, 0.9156], ["O", 0.2376, 0.7548, 0.8804], ["O", 0.2199, 0.5724, 0.838], ["O", 0.4816, 0.9722, 0.963], ["Nd", 0.0365, 0.3698, 0.8522], ["O", 0.0335, 0.0103, 0.963], ["O", 0.7437, 0.056, 0.7759], ["Nd", 0.8223, 0.9309, 0.6568], ["Nd", 0.8848, 0.4436, 0.7343], ["Nd", 0.5189, 0.6742, 0.7792], ["O", 0.3326, 0.1526, 0.9602], ["O", 0.5745, 0.7372, 0.8253], ["N", 0.7955, 0.5852, 0.768], ["O", 0.2761, 0.0244, 0.6756], ["N", 0.2978, 0.1653, 0.6244], ["O", 0.7984, 0.6319, 0.8777], ["Nd", 0.1006, 0.8508, 0.7074], ["Ta", 0.1742, 0.9996, 0.942], ["Nd", 0.313, 0.2965, 0.7046], ["O", 0.0239, 0.4972, 0.6284], ["O", 0.891, 0.6063, 0.704], ["N", 0.3462, 0.3458, 0.9155], ["Nd", 0.5161, 0.2463, 0.6485], ["Ta", 0.1091, 0.4187, 0.7785], ["Nd", 0.8936, 0.5597, 0.655], ["N", 0.0735, 0.3735, 0.7405], ["O", 0.4751, 0.5148, 0.9614], ["O", 0.3133, 0.98, 0.9146], ["O", 0.0708, 0.9764, 0.9098], ["O", 0.8928, 0.465, 0.8471], ["N", 0.2811, 0.5952, 0.7777], ["Ta", 0.319, 0.4769, 0.9376], ["Ta", 0.7979, 0.4622, 0.8823], ["O", 0.5175, 0.4665, 0.624], ["O", 0.8447, 0.0808, 0.6972], ["Nd", 0.1995, 0.7386, 0.8069], ["N", 0.4559, 0.9859, 0.7884], ["N", 0.6825, 0.2443, 0.8818], ["O", 0.1521, 0.8394, 0.9611], ["O", 0.8771, 0.1612, 0.6283], ["Ta", 0.5582, 0.0107, 0.7555], ["Ta", 0.5158, 0.8423, 0.9421], ["O", 0.0046, 0.5224, 0.9625], ["Nd", 0.5394, 0.1618, 0.8235], ["N", 0.9787, 0.4805, 0.7879], ["N", 0.7644, 0.1332, 0.8368], ["N", 0.189, 0.1088, 0.7398], ["Ta", 0.3743, 0.3345, 0.8775], ["Ta", 0.3223, 0.9461, 0.8738], ["Nd", 0.7862, 0.7763, 0.8451], ["O", 0.3437, 0.6779, 0.6271], ["O", 0.6546, 0.3995, 0.8175], ["O", 0.9922, 0.9767, 0.6218], ["O", 0.217, 0.7286, 0.6957], ["Ta", 0.816, 0.4934, 0.945], ["Ta", 0.8379, 0.5214, 0.804], ["O", 0.2137, 0.2916, 0.8575], ["O", 0.4075, 0.0272, 0.735], ["O", 0.1732, 0.3577, 0.9625], ["O", 0.7213, 0.3849, 0.6254], ["Nd", 0.6828, 0.6165, 0.7155], ["N", 0.0403, 0.2414, 0.8028], ["N", 0.887, 0.9243, 0.7897], ["O", 0.6442, 0.7417, 0.6841], ["O", 0.6135, 0.9869, 0.9148], ["O", 0.8996, 0.8417, 0.7353], ["N", 0.9374, 0.5054, 0.9096], ["O", 0.5031, 0.5188, 0.8692], ["O", 0.2694, 0.4614, 0.684], ["Nd", 0.9646, 0.3158, 0.9353], ["O", 0.1673, 0.8556, 0.6273], ["O", 0.4912, 0.0407, 0.6233], ["N", 0.8081, 0.6509, 0.9582], ["O", 0.888, 0.1639, 0.8944], ["O", 0.333, 0.6734, 0.9609], ["Nd", 0.4271, 0.6973, 0.8628], ["O", 0.4605, 0.5315, 0.7375], ["Ta", 0.154, 0.0284, 0.6463], ["Nd", 0.1648, 0.6841, 0.9261], ["Nd", 0.6445, 0.6283, 0.9168], ["O", 0.3939, 0.1761, 0.8675], ["O", 0.6526, 0.8014, 0.6251], ["Nd", 0.2996, 0.612, 0.7222], ["O", 0.5229, 0.8318, 0.7444], ["O", 0.1132, 0.1519, 0.6701], ["O", 0.3385, 0.1601, 0.7952], ["O", 0.7187, 0.8328, 0.8882], ["O", 0.1788, 0.4798, 0.9129], ["O", 0.9319, 0.0183, 0.8412], ["N", 0.9447, 0.713, 0.8143], ["Nd", 0.9474, 0.0775, 0.7412], ["Nd", 0.4774, 0.5989, 0.6516], ["N", 0.8582, 0.3509, 0.6833], ["Ta", 0.731, 0.1667, 0.6961], ["Nd", 0.5386, 0.1856, 0.9294], ["N", 0.701, 0.1951, 0.7343], ["O", 0.9793, 0.8439, 0.6688]]}, "structure_after_r2scan": {"lattice_angstrom": [[9.567, 5.524, 0.0], [-9.567, 5.524, 0.0], [0.0, 0.0, 47.825]], "sites_fractional": [["Ga", 0.0097, 0.501, 0.5904], ["Ga", 0.1717, 0.8375, 0.5884], ["Ga", 0.9965, 0.9987, 0.5843], ["Ga", 0.1702, 0.3339, 0.5797], ["Ga", 0.3391, 0.6745, 0.5905], ["Ga", 0.3327, 0.1647, 0.5871], ["Ga", 0.5031, 0.4911, 0.5879], ["Ga", 0.6645, 0.83, 0.5887], ["Ga", 0.5027, 0.0081, 0.588], ["Ga", 0.6784, 0.3408, 0.5884], ["Ga", 0.8359, 0.6684, 0.5791], ["Ga", 0.837, 0.1617, 0.591], ["N", 0.1706, 0.6685, 0.5753], ["N", 0.3329, 1.0, 0.5726], ["N", 0.1656, 0.1655, 0.5718], ["N", 0.3389, 0.5043, 0.5747], ["N", 0.5021, 0.8377, 0.5744], ["N", 0.5051, 0.3284, 0.5732], ["N", 0.6652, 0.6625, 0.5731], ["N", 0.8289, 0.9964, 0.5732], ["N", 0.6771, 0.1727, 0.575], ["N", 0.8451, 0.5043, 0.5736], ["N", 0.0049, 0.834, 0.5722], ["N", 0.0009, 0.3328, 0.5743], ["Ga", 0.1675, 0.6672, 0.534], ["Ga", 0.3336, 0.9998, 0.5327], ["Ga", 0.1672, 0.1655, 0.5313], ["Ga", 0.3361, 0.5034, 0.5326], ["Ga", 0.5, 0.8345, 0.5337], ["Ga", 0.5008, 0.332, 0.5329], ["Ga", 0.6647, 0.6668, 0.532], ["Ga", 0.8313, 0.9999, 0.5329], ["Ga", 0.668, 0.167, 0.5339], ["Ga", 0.8347, 0.4982, 0.5322], ["Ga", 0.003, 0.8347, 0.5315], ["Ga", 0.9974, 0.3327, 0.5327], ["N", 0.0, 0.5, 0.519], ["N", 0.1667, 0.8333, 0.519], ["N", 0.0, 0.0, 0.519], ["N", 0.1667, 0.3333, 0.519], ["N", 0.3333, 0.6667, 0.519], ["N", 0.3333, 0.1667, 0.519], ["N", 0.5, 0.5, 0.519], ["N", 0.6667, 0.8333, 0.519], ["N", 0.5, 0.0, 0.519], ["N", 0.6667, 0.3333, 0.519], ["N", 0.8333, 0.6667, 0.519], ["N", 0.8333, 0.1667, 0.519], ["Ga", 0.0, 0.5, 0.4781], ["Ga", 0.1667, 0.8333, 0.4781], ["Ga", 0.0, 0.0, 0.4781], ["Ga", 0.1667, 0.3333, 0.4781], ["Ga", 0.3333, 0.6667, 0.4781], ["Ga", 0.3333, 0.1667, 0.4781], ["Ga", 0.5, 0.5, 0.4781], ["Ga", 0.6667, 0.8333, 0.4781], ["Ga", 0.5, 0.0, 0.4781], ["Ga", 0.6667, 0.3333, 0.4781], ["Ga", 0.8333, 0.6667, 0.4781], ["Ga", 0.8333, 0.1667, 0.4781], ["N", 0.1667, 0.6667, 0.4647], ["N", 0.3333, 1.0, 0.4647], ["N", 0.1667, 0.1667, 0.4647], ["N", 0.3333, 0.5, 0.4647], ["N", 0.5, 0.8333, 0.4647], ["N", 0.5, 0.3333, 0.4647], ["N", 0.6667, 0.6667, 0.4647], ["N", 0.8333, 1.0, 0.4647], ["N", 0.6667, 0.1667, 0.4647], ["N", 0.8333, 0.5, 0.4647], ["N", 0.0, 0.8333, 0.4647], ["N", 1.0, 0.3333, 0.4647], ["Ga", 0.1667, 0.6667, 0.4238], ["Ga", 0.3333, 1.0, 0.4238], ["Ga", 0.1667, 0.1667, 0.4238], ["Ga", 0.3333, 0.5, 0.4238], ["Ga", 0.5, 0.8333, 0.4238], ["Ga", 0.5, 0.3333, 0.4238], ["Ga", 0.6667, 0.6667, 0.4238], ["Ga", 0.8333, 1.0, 0.4238], ["Ga", 0.6667, 0.1667, 0.4238], ["Ga", 0.8333, 0.5, 0.4238], ["Ga", 0.0, 0.8333, 0.4238], ["Ga", 1.0, 0.3333, 0.4238], ["N", 0.0, 0.5, 0.4104], ["N", 0.1667, 0.8333, 0.4104], ["N", 0.0, 0.0, 0.4104], ["N", 0.1667, 0.3333, 0.4104], ["N", 0.3333, 0.6667, 0.4104], ["N", 0.3333, 0.1667, 0.4104], ["N", 0.5, 0.5, 0.4104], ["N", 0.6667, 0.8333, 0.4104], ["N", 0.5, 0.0, 0.4104], ["N", 0.6667, 0.3333, 0.4104], ["N", 0.8333, 0.6667, 0.4104], ["N", 0.8333, 0.1667, 0.4104], ["Ga", 0.0, 0.5, 0.3694], ["Ga", 0.1667, 0.8333, 0.3694], ["Ga", 0.0, 0.0, 0.3694], ["Ga", 0.1667, 0.3333, 0.3694], ["Ga", 0.3333, 0.6667, 0.3694], ["Ga", 0.3333, 0.1667, 0.3694], ["Ga", 0.5, 0.5, 0.3694], ["Ga", 0.6667, 0.8333, 0.3694], ["Ga", 0.5, 0.0, 0.3694], ["Ga", 0.6667, 0.3333, 0.3694], ["Ga", 0.8333, 0.6667, 0.3694], ["Ga", 0.8333, 0.1667, 0.3694], ["N", 0.1667, 0.6667, 0.3561], ["N", 0.3333, 1.0, 0.3561], ["N", 0.1667, 0.1667, 0.3561], ["N", 0.3333, 0.5, 0.3561], ["N", 0.5, 0.8333, 0.3561], ["N", 0.5, 0.3333, 0.3561], ["N", 0.6667, 0.6667, 0.3561], ["N", 0.8333, 1.0, 0.3561], ["N", 0.6667, 0.1667, 0.3561], ["N", 0.8333, 0.5, 0.3561], ["N", 0.0, 0.8333, 0.3561], ["N", 1.0, 0.3333, 0.3561], ["H", 0.3333, 1.0, 0.3347], ["H", 0.1667, 0.1667, 0.3347], ["H", 0.3333, 0.5, 0.3347], ["H", 0.5, 0.8333, 0.3347], ["H", 0.6667, 0.6667, 0.3347], ["H", 0.6667, 0.1667, 0.3347], ["H", 0.8333, 0.5, 0.3347], ["H", 0.0, 0.8333, 0.3347], ["H", 1.0, 0.3333, 0.3347], ["Ga", 0.9956, 0.5016, 0.0007], ["Ga", 0.1612, 0.8341, 0.0004], ["Ga", 0.998, 0.0009, 0.0011], ["Ga", 0.1626, 0.3353, 0.0008], ["Ga", 0.3302, 0.6679, 0.9999], ["Ga", 0.3338, 0.1695, 0.9998], ["Ga", 0.4977, 0.5036, 0.9987], ["Ga", 0.6664, 0.8322, 0.9979], ["Ga", 0.4967, 0.9977, 0.0013], ["Ga", 0.6694, 0.3285, 0.0006], ["Ga", 0.8264, 0.6668, 0.9971], ["Ga", 0.8291, 0.1602, 0.998], ["N", 0.1648, 0.6692, 0.013], ["N", 0.3297, 0.0007, 0.0132], ["N", 0.1671, 0.1699, 0.013], ["N", 0.3302, 0.5014, 0.0133], ["N", 0.4989, 0.831, 0.0132], ["N", 0.5006, 0.3357, 0.0119], ["N", 0.6629, 0.6668, 0.0128], ["N", 0.8307, 0.9966, 0.0133], ["N", 0.665, 0.1598, 0.0141], ["N", 0.831, 0.503, 0.0138], ["N", 0.9946, 0.8315, 0.0131], ["N", 0.9941, 0.3321, 0.0128], ["Ga", 0.1666, 0.667, 0.0542], ["Ga", 0.3329, 0.0001, 0.0543], ["Ga", 0.167, 0.1673, 0.0542], ["Ga", 0.3335, 0.5005, 0.0541], ["Ga", 0.5006, 0.8328, 0.054], ["Ga", 0.5004, 0.3343, 0.0536], ["Ga", 0.6667, 0.6671, 0.0535], ["Ga", 0.8322, 0.9994, 0.0539], ["Ga", 0.6672, 0.1657, 0.0544], ["Ga", 0.8331, 0.5013, 0.0541], ["Ga", 0.9982, 0.832, 0.0539], ["Ga", 0.9984, 0.3327, 0.0539], ["N", 0.0, 0.5, 0.0677], ["N", 0.1667, 0.8333, 0.0677], ["N", 0.0, 0.0, 0.0677], ["N", 0.1667, 0.3333, 0.0677], ["N", 0.3333, 0.6667, 0.0677], ["N", 0.3333, 0.1667, 0.0677], ["N", 0.5, 0.5, 0.0677], ["N", 0.6667, 0.8333, 0.0677], ["N", 0.5, 0.0, 0.0677], ["N", 0.6667, 0.3333, 0.0677], ["N", 0.8333, 0.6667, 0.0677], ["N", 0.8333, 0.1667, 0.0677], ["Ga", 0.0, 0.5, 0.1086], ["Ga", 0.1667, 0.8333, 0.1086], ["Ga", 0.0, 0.0, 0.1086], ["Ga", 0.1667, 0.3333, 0.1086], ["Ga", 0.3333, 0.6667, 0.1086], ["Ga", 0.3333, 0.1667, 0.1086], ["Ga", 0.5, 0.5, 0.1086], ["Ga", 0.6667, 0.8333, 0.1086], ["Ga", 0.5, 0.0, 0.1086], ["Ga", 0.6667, 0.3333, 0.1086], ["Ga", 0.8333, 0.6667, 0.1086], ["Ga", 0.8333, 0.1667, 0.1086], ["N", 0.1667, 0.6667, 0.122], ["N", 0.3333, 1.0, 0.122], ["N", 0.1667, 0.1667, 0.122], ["N", 0.3333, 0.5, 0.122], ["N", 0.5, 0.8333, 0.122], ["N", 0.5, 0.3333, 0.122], ["N", 0.6667, 0.6667, 0.122], ["N", 0.8333, 1.0, 0.122], ["N", 0.6667, 0.1667, 0.122], ["N", 0.8333, 0.5, 0.122], ["N", 0.0, 0.8333, 0.122], ["N", 1.0, 0.3333, 0.122], ["Ga", 0.1667, 0.6667, 0.1629], ["Ga", 0.3333, 1.0, 0.1629], ["Ga", 0.1667, 0.1667, 0.1629], ["Ga", 0.3333, 0.5, 0.1629], ["Ga", 0.5, 0.8333, 0.1629], ["Ga", 0.5, 0.3333, 0.1629], ["Ga", 0.6667, 0.6667, 0.1629], ["Ga", 0.8333, 1.0, 0.1629], ["Ga", 0.6667, 0.1667, 0.1629], ["Ga", 0.8333, 0.5, 0.1629], ["Ga", 0.0, 0.8333, 0.1629], ["Ga", 1.0, 0.3333, 0.1629], ["N", 0.0, 0.5, 0.1763], ["N", 0.1667, 0.8333, 0.1763], ["N", 0.0, 0.0, 0.1763], ["N", 0.1667, 0.3333, 0.1763], ["N", 0.3333, 0.6667, 0.1763], ["N", 0.3333, 0.1667, 0.1763], ["N", 0.5, 0.5, 0.1763], ["N", 0.6667, 0.8333, 0.1763], ["N", 0.5, 0.0, 0.1763], ["N", 0.6667, 0.3333, 0.1763], ["N", 0.8333, 0.6667, 0.1763], ["N", 0.8333, 0.1667, 0.1763], ["Ga", 0.0, 0.5, 0.2172], ["Ga", 0.1667, 0.8333, 0.2172], ["Ga", 0.0, 0.0, 0.2172], ["Ga", 0.1667, 0.3333, 0.2172], ["Ga", 0.3333, 0.6667, 0.2172], ["Ga", 0.3333, 0.1667, 0.2172], ["Ga", 0.5, 0.5, 0.2172], ["Ga", 0.6667, 0.8333, 0.2172], ["Ga", 0.5, 0.0, 0.2172], ["Ga", 0.6667, 0.3333, 0.2172], ["Ga", 0.8333, 0.6667, 0.2172], ["Ga", 0.8333, 0.1667, 0.2172], ["N", 0.1667, 0.6667, 0.2306], ["N", 0.3333, 1.0, 0.2306], ["N", 0.1667, 0.1667, 0.2306], ["N", 0.3333, 0.5, 0.2306], ["N", 0.5, 0.8333, 0.2306], ["N", 0.5, 0.3333, 0.2306], ["N", 0.6667, 0.6667, 0.2306], ["N", 0.8333, 1.0, 0.2306], ["N", 0.6667, 0.1667, 0.2306], ["N", 0.8333, 0.5, 0.2306], ["N", 0.0, 0.8333, 0.2306], ["N", 1.0, 0.3333, 0.2306], ["H", 0.3333, 1.0, 0.2519], ["H", 0.1667, 0.1667, 0.2519], ["H", 0.3333, 0.5, 0.2519], ["H", 0.5, 0.8333, 0.2519], ["H", 0.6667, 0.6667, 0.2519], ["H", 0.6667, 0.1667, 0.2519], ["H", 0.8333, 0.5, 0.2519], ["H", 0.0, 0.8333, 0.2519], ["H", 1.0, 0.3333, 0.2519], ["O", 0.8516, 0.1388, 0.9606], ["N", 0.47, 0.9573, 0.8617], ["Ta", 0.681, 0.0913, 0.8748], ["Nd", 0.3492, 0.8667, 0.6563], ["O", 0.5458, 0.0733, 0.6783], ["N", 0.1019, 0.8489, 0.7667], ["Ta", 0.8267, 0.0627, 0.808], ["Ta", 0.253, 0.0454, 0.7639], ["Nd", 0.1324, 0.0896, 0.8326], ["Nd", 0.0234, 0.3136, 0.6593], ["Nd", 0.8582, 0.9889, 0.9237], ["O", 0.2013, 0.9183, 0.8402], ["Ta", 0.8983, 0.7751, 0.7733], ["O", 0.5098, 0.3906, 0.6872], ["O", 0.4426, 0.6744, 0.9153], ["N", 0.6578, 0.8326, 0.9573], ["N", 0.6999, 0.3099, 0.9628], ["N", 0.6482, 0.4237, 0.916], ["O", 0.222, 0.7499, 0.8828], ["O", 0.192, 0.5708, 0.8373], ["O", 0.4814, 0.9758, 0.9626], ["Nd", 0.0064, 0.3588, 0.8473], ["O", 0.0237, 0.0097, 0.9625], ["O", 0.683, 0.0233, 0.7781], ["Nd", 0.8182, 0.9172, 0.6582], ["Nd", 0.8733, 0.4353, 0.7349], ["Nd", 0.5172, 0.7419, 0.7785], ["O", 0.3298, 0.1563, 0.9598], ["O", 0.5496, 0.7449, 0.8265], ["N", 0.7785, 0.5674, 0.7651], ["O", 0.2573, 0.0207, 0.6777], ["N", 0.2924, 0.1533, 0.625], ["O", 0.77, 0.6172, 0.8761], ["Nd", 0.0761, 0.8313, 0.7083], ["Ta", 0.1688, 0.0085, 0.9414], ["Nd", 0.2782, 0.2484, 0.7], ["O", 0.0199, 0.4869, 0.6289], ["O", 0.8827, 0.5987, 0.7041], ["N", 0.3271, 0.3441, 0.9145], ["Nd", 0.5119, 0.2459, 0.6491], ["Ta", 0.0963, 0.4203, 0.7783], ["Nd", 0.8905, 0.5526, 0.6567], ["N", 0.0611, 0.3806, 0.7401], ["O", 0.4682, 0.5176, 0.9607], ["O", 0.3031, 0.984, 0.9143], ["O", 0.0703, 0.9997, 0.9091], ["O", 0.8649, 0.4554, 0.8465], ["N", 0.2621, 0.6023, 0.7766], ["Ta", 0.3114, 0.4792, 0.9369], ["Ta", 0.7781, 0.4547, 0.8822], ["O", 0.4928, 0.4542, 0.6248], ["O", 0.8268, 0.0675, 0.6965], ["Nd", 0.1679, 0.7324, 0.8046], ["N", 0.4073, 0.977, 0.7867], ["N", 0.6514, 0.2383, 0.8806], ["O", 0.1475, 0.8459, 0.9605], ["O", 0.8739, 0.1531, 0.6281], ["Ta", 0.5235, 0.0234, 0.7539], ["Ta", 0.5119, 0.8432, 0.9415], ["O", 0.9922, 0.5167, 0.9618], ["Nd", 0.5017, 0.1431, 0.8237], ["N", 0.964, 0.4776, 0.7884], ["N", 0.7425, 0.1296, 0.8359], ["N", 0.154, 0.1064, 0.7399], ["Ta", 0.3564, 0.3363, 0.8765], ["Ta", 0.3011, 0.9382, 0.874], ["Nd", 0.7488, 0.76, 0.8448], ["O", 0.3479, 0.6863, 0.629], ["O", 0.6293, 0.3706, 0.8134], ["O", 0.982, 0.9633, 0.6213], ["O", 0.2088, 0.7269, 0.6955], ["Ta", 0.7966, 0.4869, 0.9441], ["Ta", 0.8116, 0.5074, 0.8022], ["O", 0.1905, 0.2947, 0.8582], ["O", 0.3953, 0.0806, 0.7365], ["O", 0.164, 0.3614, 0.962], ["O", 0.7127, 0.3932, 0.6259], ["Nd", 0.6619, 0.5963, 0.7168], ["N", 0.0069, 0.2263, 0.8008], ["N", 0.8324, 0.8998, 0.786], ["O", 0.6455, 0.7247, 0.6825], ["O", 0.6027, 0.9868, 0.9137], ["O", 0.8751, 0.8282, 0.7333], ["N", 0.9213, 0.5034, 0.9095], ["O", 0.4816, 0.5218, 0.8682], ["O", 0.2581, 0.4422, 0.6842], ["Nd", 0.9615, 0.3254, 0.9332], ["O", 0.1676, 0.851, 0.6273], ["O", 0.4904, 0.0408, 0.6245], ["N", 0.8027, 0.6512, 0.9576], ["O", 0.8718, 0.1724, 0.8932], ["O", 0.3274, 0.6813, 0.9601], ["Nd", 0.3917, 0.6856, 0.8627], ["O", 0.4848, 0.5962, 0.7411], ["Ta", 0.143, 0.0126, 0.6456], ["Nd", 0.1473, 0.6823, 0.9278], ["Nd", 0.6373, 0.6325, 0.9172], ["O", 0.3575, 0.1671, 0.8642], ["O", 0.6511, 0.794, 0.6257], ["Nd", 0.2847, 0.5984, 0.7231], ["O", 0.4723, 0.8519, 0.7383], ["O", 0.0882, 0.1318, 0.6684], ["O", 0.2907, 0.1497, 0.7977], ["O", 0.7257, 0.8346, 0.8899], ["O", 0.1736, 0.4923, 0.9138], ["O", 0.8999, 0.9967, 0.8387], ["N", 0.9052, 0.7008, 0.8131], ["Nd", 0.921, 0.0598, 0.7421], ["Nd", 0.466, 0.5901, 0.6537], ["N", 0.8458, 0.3411, 0.6831], ["Ta", 0.7179, 0.159, 0.6965], ["Nd", 0.5308, 0.1774, 0.9297], ["N", 0.693, 0.1925, 0.7347], ["O", 0.9706, 0.824, 0.6666]]}, "definitions": "The barrier for holes is the channel's valence edge less the insulator's, and that for electrons is the insulator's conduction edge less the channel's. By our own rule, the glass's valence edge passes over one filled level for every 20 anions, which in oxides usually puts it 0.2 to 0.7 eV under the highest, and with nitrogen can put it further. Its conduction edge passes over up to as many empty levels that are spread over fewer than ten atoms.", "run_times": ["r²SCAN and HSE06 on the channel's crystal in our DFT code (4 atoms): 11 s on 16 vCPUs (Intel Xeon).", "melt, quench and vibrations of the glass with PET-MAD, 6 runs (93 atoms): 1,713 to 1,900 s each on 4 vCPUs (AMD EPYC).", "r²SCAN relaxation of the glass in our DFT code, 6 runs (93 atoms): 199 to 787 s each on 16 vCPUs (AMD EPYC, Intel Xeon).", "levels of the glass in our DFT code, once with HSE06 and twice with dielectric-dependent PBE0, 6 runs (93 atoms): 204 to 430 s each on 16 vCPUs (AMD EPYC, Intel Xeon).", "melt and quench of the insulator on the channel with PET-MAD, 10 runs (282 atoms): 1,299 to 1,952 s each on 16 vCPUs (AMD EPYC).", "r²SCAN relaxation of the stack in our DFT code, 10 runs (372 atoms): 650 to 1,608 s each on 16 vCPUs (AMD EPYC, Intel Xeon)."]}